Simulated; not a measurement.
{"formula": "Mg4NiIrIn2", "space_group": "P-6m2", "property": "Bader charges", "method": {"name": "r²SCAN, with Bader's analysis of the density", "program": "our DFT code", "known_error": "In our tests on over 100 crystals, our DFT code's and VASP's mean charges of an element differed by 0.01 e in the median, and by about 0.3 e at most, in perchlorates, where our DFT code's match a calculation with all the electrons."}, "notes": ["Sites are numbered by element in the order of the structure's list, and are given only where an element's atoms differ by 0.05 e or more.", "A Bader charge is not an oxidation state: in a salt it's usually smaller, and in an alloy it also counts how the atoms share the space.", "Our own script averages the atoms' charges, and gives any maximum of the density on a bond between two like atoms of a non-metal or metalloid to those atoms.", "Electrons between the atoms, as in an electride, count as an atom's unless the density has a maximum there.", "The values leave out spin–orbit coupling."], "values": {"mean_charges_e": {"Mg": 1.49, "Ni": -2.04, "Ir": -3.21, "In": -0.36}, "charges_of_unlike_sites_e": {"In1": -0.74, "In2": 0.02}, "mean_basin_volumes_Å3": {"Mg": 7.0, "Ni": 30.0, "Ir": 39.9, "In": 26.6}}, "structure": {"cell": {"a": 4.565, "c": 8.376}, "sites": [["Mg", "2g", 0, 0, 0.3284], ["Mg", "2h", "1/3", "2/3", 0.1739], ["Ni", "1a", 0, 0, 0], ["Ir", "1d", "1/3", "2/3", 0.5], ["In", "1e", "2/3", "1/3", 0], ["In", "1f", "2/3", "1/3", 0.5]], "relaxed_in": "r²SCAN", "starting_structure": "a calculated one from the Open Quantum Materials Database"}, "ground_state": {"method": "r²SCAN", "program": "our DFT code", "energy_above_hull_meV_per_atom": 18, "magnetic_order": "none"}, "run_times": {"this_property": ["Our DFT code, r²SCAN single point with Bader charges (8 atoms, 726 k-points): 28 s on 4 vCPUs (AMD EPYC)."]}}